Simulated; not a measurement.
{"formula": "Ca2VF8", "space_group": "C2/m", "property": "phonon spectrum", "method": {"name": "harmonic phonons by finite displacements in r²SCAN+U", "program": "Our DFT code for the forces and phonopy 4.13 for the interpolation, with our own scripts for the force constants and sums", "known_error": "In our tests of r²SCAN, 11 of 136 crystals with a measured structure had an imaginary mode, and in 7 crystals whose lowest mode was at 20i to 73i cm⁻¹, VASP's lay within 9 cm⁻¹ of it."}, "notes": ["The force constants are from frozen waves at 6 distinct wavevectors, on a superlattice that is at least 8 Å across.", "The LO–TO splitting is from Born charges and ε∞ found by perturbation theory in our DFT code with PBEsol+U, on the crystal as relaxed in PBEsol+U, with a U of 2.4 eV on V, so the longitudinal modes and the highest frequency are less sure than the rest.", "The optical frequencies at Γ are without the shift of the longitudinal modes.", "The zone's boundary is listed only where a wave doubles the cell.", "The dispersion's lines are in the reciprocal axes of the conventional cell, and run from Γ up to the wave that doubles the primitive cell. A point with * is interpolated, which is least sure for the lowest branches, and can make a real mode imaginary. At ζ = 0 the longitudinal modes have their shift for that direction. On a superlattice under 10 Å across, a low mode with * can be off by half or more, as one was in our test of HfVGe.", "A negative frequency is an imaginary one.", "Wavevectors q are in the reciprocal axes of the conventional cell.", "The remaining notes are on the crystal's structure and ground state.", "In our tests on five chlorides and bromides, the gap in r²SCAN with a U was up to 1.5 eV too narrow. We have tested no fluoride, whose gap may be several eV too narrow.", "r²SCAN+U can choose the wrong magnetic order, or give one to a crystal that really has none.", "A U can give moments to a compound with one d electron that really has none, as it does the metal SrVO₃, and VO₂, whose ions really pair."], "caution": "Some of these results are doubtful; see the notes after them.", "values": {"has_imaginary_modes": true, "most_imaginary_frequency_cm-1": -26, "most_imaginary_at": "q = (0, 0, 1/2)", "highest_frequency_cm-1": 775, "optical_frequencies_at_gamma_cm-1": [105, 127, 129, 133, 139, 177, 184, 187, 188, 214, 219, 241, 258, 260, 268, 275, 287, 292, 297, 304, 322, 331, 351, 381, 486, 507, 511, 511, 656, 681], "highest_longitudinal_frequency_at_gamma_cm-1": 775, "frequencies_at_zone_boundary_cm-1": {"q = (0, 0, 1/2)": [-26, 90, 112, 122, 122, 143, 155, 156, 164, 185, 190, 208, 226, 239, 248, 255, 259, 264, 275, 285, 299, 314, 319, 349, 351, 369, 379, 450, 491, 546, 587, 662, 722], "q = (1, 0, 1/2)": [18, 53, 106, 110, 136, 149, 151, 155, 178, 179, 186, 206, 230, 233, 247, 253, 254, 269, 273, 290, 291, 306, 321, 337, 362, 365, 382, 486, 505, 522, 539, 666, 716], "q = (1/2, 1/2, 1/2)": [27, 88, 123, 133, 138, 145, 148, 171, 182, 186, 188, 198, 213, 225, 233, 243, 249, 275, 288, 290, 303, 307, 324, 324, 351, 364, 384, 471, 519, 520, 566, 666, 718], "q = (1, 0, 0)": [57, 80, 97, 102, 106, 125, 142, 155, 155, 180, 182, 186, 206, 219, 228, 257, 264, 267, 278, 296, 305, 321, 324, 332, 336, 358, 366, 450, 512, 566, 567, 656, 721], "q = (1/2, 1/2, 0)": [69, 93, 102, 110, 123, 131, 138, 142, 154, 170, 183, 198, 203, 224, 226, 250, 251, 264, 274, 298, 304, 314, 326, 327, 340, 364, 375, 496, 512, 516, 583, 657, 714]}, "dispersion_cm-1": {"(ζ, 0, 0)": {"ζ = 0": [0, 0, 0, 105, 129, 129, 133, 139, 177, 184, 188, 209, 214, 225, 241, 258, 260, 268, 275, 287, 292, 304, 309, 331, 351, 357, 412, 486, 507, 511, 560, 656, 737], "ζ = 1/2*": [50, 68, 102, 112, 119, 121, 136, 148, 157, 160, 177, 192, 210, 226, 230, 252, 258, 269, 271, 304, 310, 312, 327, 331, 340, 357, 387, 459, 513, 545, 563, 656, 730], "ζ = 1": [57, 80, 97, 102, 106, 125, 142, 155, 155, 180, 182, 186, 206, 219, 228, 257, 264, 267, 278, 296, 305, 321, 324, 332, 336, 358, 366, 450, 512, 566, 567, 656, 721]}, "(0, ζ, 0)": {"ζ = 0": [0, 0, 0, 105, 127, 129, 133, 139, 177, 184, 187, 213, 219, 221, 241, 258, 268, 275, 287, 287, 297, 304, 313, 322, 331, 351, 381, 486, 511, 511, 623, 656, 681], "ζ = 1/2*": [28, 73, 104, 118, 122, 129, 133, 144, 175, 177, 194, 205, 205, 219, 222, 239, 258, 278, 291, 296, 299, 306, 314, 331, 332, 351, 382, 463, 510, 541, 605, 658, 698], "ζ = 1": [57, 80, 97, 102, 106, 125, 142, 155, 155, 180, 182, 186, 206, 219, 228, 257, 264, 267, 278, 296, 305, 321, 324, 332, 336, 358, 366, 450, 512, 566, 567, 656, 721]}, "(0, 0, ζ)": {"ζ = 0": [0, 0, 0, 105, 129, 133, 139, 146, 177, 184, 188, 190, 214, 226, 241, 258, 260, 268, 287, 292, 297, 304, 317, 331, 351, 358, 382, 486, 507, 511, 589, 656, 718], "ζ = 1/4*": [51, 77, 80, 122, 123, 141, 142, 157, 167, 178, 188, 206, 212, 230, 231, 249, 259, 279, 285, 289, 295, 307, 316, 339, 346, 369, 384, 463, 502, 532, 586, 661, 719], "ζ = 1/2": [-26, 90, 112, 122, 122, 143, 155, 156, 164, 185, 190, 208, 226, 239, 248, 255, 259, 264, 275, 285, 299, 314, 319, 349, 351, 369, 379, 450, 491, 546, 587, 662, 722]}}, "density_of_states": {"bin_width_cm-1": 40, "percent_of_modes": [1, 3, 7, 13, 10, 12, 9, 13, 9, 5, 0, 2, 4, 3, 2, 0, 3, 2, 1, 0], "percent_imaginary": 0.1}, "mean_frequency_cm-1": null, "zero_point_energy_meV_per_atom": null, "vibrational_entropy_J_per_K_mol_atoms": null, "isochoric_heat_capacity_J_per_K_mol_atoms": null}, "structure": {"cell": {"a": 9.479, "b": 7.186, "c": 4.497, "beta": 109.93}, "sites": [["Ca", "4i", 0.3414, 0, 0.6389], ["V", "2a", 0, 0, 0], ["F", "4i", 0.1178, 0, 0.7677], ["F", "4i", 0.4075, 0, 0.1899], ["F", "8j", 0.1288, 0.1796, 0.2631]], "relaxed_in": "r²SCAN+U (U = 1 eV on V)", "starting_structure": "a guess, made by putting other elements into another crystal's structure, and relaxing or resizing it with learned potentials"}, "ground_state": {"method": "r²SCAN+U", "program": "our DFT code", "energy_above_hull_meV_per_atom": 0, "magnetic_order": "ferromagnetic", "kind_of_order_is_decided_in_this_method": false}, "notes_on_the_results": {"notes": ["There are imaginary modes at 1 of the 6 wavevectors that were calculated. The lowest calculated mode is 26i cm⁻¹ at q = (0, 0, 1/2). It has 100% of its kinetic energy on F. F moves furthest. So the crystal would distort at 0 K, unless zero-point motion prevents it. Heat can make such a structure stable, which harmonic phonons can't show.", "The sums over the modes don't count as values, since they need every mode to be real. With every imaginary mode, which is 0.1% of all, taken as a real one of the same size, the sums over the zone give a mean frequency of 287 cm⁻¹, a zero-point energy of 53.4 meV per atom, and at 298 K an entropy of 23.4 and a heat capacity of 20.8 J/(K·mol of atoms). The lowest gap in the spectrum runs from 422 to 450 cm⁻¹.", "The forces are those of its calculated ferromagnetic order at 0 K.", "The remaining notes are on the crystal's structure and ground state.", "The magnetic order is undecided, since the lowest states are too close to rank with confidence."]}, "run_times": {"this_property": ["Our DFT code, r²SCAN+U single point, 92 runs (spin-polarised): from 10 s (11 atoms, 192 k-points) to 1.9 min (22 atoms, 96 k-points) on 16 vCPUs, summing to 48 min.", "Our DFT code, PBEsol+U single point, 5 runs (11 atoms, spin-polarised): from 8 s (36 k-points, light settings) to 40 s (288 k-points) on 4 vCPUs (Intel Xeon), summing to 81 s.", "Our DFT code, PBEsol+U search for the lowest filling of the orbitals, 2 runs (11 atoms, 24 k-points, spin-polarised, light settings): 9 to 46 s each on 4 vCPUs (Intel Xeon).", "Our DFT code, PBEsol+U relaxation (11 atoms, 75 k-points, spin-polarised, 5 steps): 9 s on 16 vCPUs (AMD EPYC).", "Our DFT code, PBEsol+U single point with band energies, 2 runs (11 atoms, 288 k-points, spin-polarised): 9 s (bands at 51 k-points) and 25 s (bands at 130 k-points) on 16 vCPUs.", "Our DFT code, PBEsol+U DFPT permittivity and Born charges with their ground state (11 atoms, 120 k-points, further k-points of its own for the field's response, spin-polarised): 36 s on 16 vCPUs (Intel Xeon).", "phonopy, phonon spectrum and thermal properties from given force constants (11 atoms): 4 s on 4 vCPUs (AMD EPYC).", "phonopy, phonon density of states from given force constants (11 atoms): 2 s on 4 vCPUs (AMD EPYC).", "phonopy, phonon dispersion from given force constants (11 atoms): 1 s on 4 vCPUs (AMD EPYC).", "Together these used 13 vCPU-hours."]}}